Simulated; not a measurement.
{"formula": "Na2TiVO5", "space_group": "Cmc2_1", "property": "relaxed structure and formation energy", "method": {"name": "r²SCAN+U (U = 1.4 eV on Ti and 1 eV on V)", "program": "dft", "known_error": "On oxides and halides with a U in our tests, it missed measured formation enthalpies by 0.03 eV per atom and volumes by 1% on average. Its competing phases and elements may have used any of our builds. Put on one zero, their energies agreed within 0.13 meV per atom in nine of ten, but about one magnetic run in fifty ended in another state."}, "notes": ["A learned potential took the relaxation's first steps, and DFT finished it. No distortion of lower symmetry was looked for, except any that an order of spins or orbitals brings, so the crystal may be unstable against one.", "The hull is built from a list of measured and predicted phases of these elements, in the same method. Most of those were relaxed by a learned potential and then loosely by DFT, which in a few left the potential's cell as it was.", "The energies of the metals with a U, and of O₂, F₂ and Cl₂, each have a shift that is fitted to measured formation enthalpies.", "A label such as Na1 counts that element's sites, in the structure's order.", "The formation energy is relative to bcc Na, Ti's fitted energy, V's fitted energy and O₂'s fitted energy.", "Our list of phases has no other structure of this formula, so none was compared.", "In our tests on six oxides and oxyhalides of Ti or V with one d electron, the gap in r²SCAN with a U was 0.1 to 0.7 eV too narrow in three, but about 0.8 too wide in the three whose measured gaps are only 0.1 to 0.2 eV.", "r²SCAN+U can choose the wrong magnetic order, or give one to a crystal that really has none.", "A U can give moments to a compound with one d electron that really has none, as it does the metal SrVO₃, and VO₂, whose ions really pair."], "caution": "Some of these results are doubtful; see the notes after them.", "values": {"formation_energy_eV_per_atom": -2.607, "energy_above_hull_meV_per_atom": 45, "band_gap_eV": 1.72, "gap_is_direct": false, "least_direct_gap_eV": 1.76, "density_g_per_cm3": 3.53, "volume_Å3_per_atom": 11.75, "magnetic_order": "ferromagnetic", "kind_of_order_is_decided_in_this_method": false, "net_moment_μB_per_formula_unit": 1.0, "dimensions_of_bonding": 3, "is_polar": true, "nearest_neighbours_Å": {"V–O": 1.67, "Ti–O": 1.8, "Na–O": 2.29}, "neighbours": {"Na1": "6 O at 2.30 to 2.50 Å", "Na2": "7 O (5 at 2.29 to 2.46 and 2 at 2.83 Å) [1 more O at 3.22 Å]", "Ti": "6 O at 1.80 to 2.15 Å [TiO₆ octahedron, uneven bonds, angles 75 to 102°]", "V": "5 O at 1.67 to 2.00 Å [VO₅ trigonal bipyramid]", "O1": "2 V at 1.87 Å (110° apart), 1 Ti at 2.15 Å and 1 Na at 2.30 Å", "O2": "2 Ti at 1.98 Å (102° apart) and 3 Na (1 at 2.32 and 2 at 2.44 Å)", "O3": "1 V at 1.98 Å, 2 Ti at 2.05 Å and 1 Na at 2.29 Å", "O4": "1 Ti at 1.80 Å, 1 V at 2.00 Å (Ti–O–V 172°) and 4 Na (2 at 2.50 and 2 at 2.83 Å)", "O5": "1 V at 1.67 Å and 4 Na (2 at 2.34 and 2 at 2.46 Å)"}, "shortest_distances_of_other_pairs_Å": {"Na–Ti": 3.06, "Na–Na": 3.07, "Ti–Ti": 3.07, "V–V": 3.07, "Ti–V": 3.1, "Na–V": 3.26}, "lowest_mixture_of_other_formulas": [{"formula": "Na4Ti5O12", "space_group": "P-3", "share_of_atoms": 0.467, "formation_energy_eV_per_atom": -2.972, "structure_is_from": "the Materials Project"}, {"formula": "Na3V5O12", "space_group": "Ia-3d", "share_of_atoms": 0.222, "formation_energy_eV_per_atom": -2.457, "structure_is_from": "Alexandria"}, {"formula": "Na3VO4", "space_group": "Pmn2_1", "share_of_atoms": 0.178, "formation_energy_eV_per_atom": -2.288, "structure_is_from": "the Materials Project"}, {"formula": "NaVO2", "space_group": "R-3m", "share_of_atoms": 0.133, "formation_energy_eV_per_atom": -2.346, "structure_is_from": "the Materials Project"}], "energy_above_that_mixture_meV_per_atom": 45}, "structure": {"cell": {"a": 3.073, "b": 12.229, "c": 11.255}, "sites": [["Na", "4a", 0, 0.0795, 0], ["Na", "4a", 0, 0.1609, 0.3752], ["Ti", "4a", 0, 0.234, 0.6355], ["V", "4a", 0, 0.4682, 0.2292], ["O", "4a", 0, 0.0586, 0.6389], ["O", "4a", 0, 0.2677, 0.0251], ["O", "4a", 0, 0.3075, 0.2481], ["O", "4a", 0, 0.3779, 0.6686], ["O", "4a", 0, 0.4959, 0.8726]], "relaxed_in": "r²SCAN+U (U = 1.4 eV on Ti and 1 eV on V)", "before_relaxation": {"source": "a calculated one from the Alexandria database", "space_group": "Cmc2_1", "cell": {"a": 3.109, "b": 12.351, "c": 11.542}, "sites": [["Na", "4a", 0, 0.0774, 0], ["Na", "4a", 0, 0.1622, 0.3778], ["Ti", "4a", 0, 0.2363, 0.6358], ["V", "4a", 0, 0.4663, 0.2291], ["O", "4a", 0, 0.0603, 0.6386], ["O", "4a", 0, 0.2659, 0.0276], ["O", "4a", 0, 0.3056, 0.2476], ["O", "4a", 0, 0.3789, 0.6687], ["O", "4a", 0, 0.496, 0.8723]]}}, "notes_on_the_results": {"notes": ["Through its 6 O, Na1 shares edges with 4 Na, 2 Ti and 2 V, and corners with 6 Na (Na–O–Na 106 to 174°), 1 Ti and 2 V. Through its 7 O, Na2 shares faces with 2 Na, edges with 2 Na, 3 Ti and 2 V, and corners with 6 Na, 2 Ti and 1 V. Through its 6 O, Ti shares edges with 5 Na, 2 Ti and 2 V, and corners with 3 Na and 1 V. Through its 5 O, V shares edges with 4 Na and 2 Ti, and corners with 3 Na, 1 Ti and 2 V (V–O–V 110°).", "The magnetic order is undecided, since the lowest states are too close to rank with confidence.", "Occupations of the d shells' natural orbitals, out of 1 for each spin, with U = 1.4 eV on Ti and 1 eV on V: Ti, majority 0.29 × 2, 0.21, 0.19, 0.14 and minority 0.29, 0.28, 0.19 × 2, 0.14; V, majority 0.98, 0.35, 0.31, 0.26, 0.25 and minority 0.30, 0.27, 0.25, 0.20, 0.10.", "The electrons with a U may settle in several states, and this is the lowest that a search found in this cell.", "The band gap is indirect, from a point near k = (0.47, 0, 0) to a point near k = (0.4, 1, 0). At their nearest, the two edges' k-points lie 0.25 Å⁻¹ apart. Both edges of the gap belong to the majority spin. The least direct gap within one spin lies at a point near k = (0.53, 0, 0). Here k is in the reciprocal axes of the conventional cell."]}, "run_times": {"relaxation_and_ground_state": ["The learned potential PET-OMat, first guess at the structure, which DFT may not use (18 atoms): 8 s on 4 vCPUs (Intel Xeon).", "r²SCAN+U single point, 14 runs: from 8 s (18 atoms, 40 k-points, light settings) to 62 s (36 atoms, 20 k-points, spin-polarised, light settings) on 4 vCPUs, summing to 6.3 min.", "r²SCAN+U single point, 12 runs (spin-polarised): from 22 s (36 atoms, 27 k-points, light settings) to 2.2 min (72 atoms, 48 k-points) on 16 vCPUs (Intel Xeon), summing to 12 min.", "r²SCAN+U search for the lowest filling of the orbitals, 2 runs (18 atoms, 12 k-points, spin-polarised, light settings): 11 to 22 s each on 4 vCPUs.", "r²SCAN+U relaxation (18 atoms, 40 k-points, spin-polarised, 7 steps): 25 s on 16 vCPUs (Intel Xeon).", "r²SCAN+U single point with band energies, 3 runs (18 atoms, 192 k-points, spin-polarised): from 25 s (bands at 17 k-points) to 39 s (bands at 87 k-points) on 16 vCPUs (Intel Xeon), summing to 97 s.", "Together these used 4.1 vCPU-hours."]}}